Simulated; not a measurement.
{"formula": "Zr2Se3", "space_group": "C2/c", "property": "orbital make-up of the electronic states", "method": {"name": "r²SCAN, with Löwdin's projections of the states", "program": "our DFT code", "known_error": "In our tests on 61 crystals, our DFT code and VASP agreed within 0.05 eV on a centre and 1 point on a share nine times in ten, but another choice of orbitals often changes a share by 10 to 60% of itself, and typically moves a centre by 0.1 eV, or by 0.3 for an early metal's d and 0.7 for a metal's p."}, "notes": ["Our DFT code projects the states on free atoms' orbitals, made orthogonal by Löwdin's method, and our own script averages over energy, so counts and shares are approximate.", "A shell's centre is the mean energy of the middle 80% of its filled states, over all its element's atoms, and its marks are the means around their 10% and 90% points. Its count includes its share of the bonds, so a formally empty shell has one too.", "Energies are from the Fermi level, and states are counted down to −17 eV. A shell may have gaps between its marks, so its centre is a mean and needn't be a level. Weight in a distant band can pull a mark far out, and the centre too.", "Densities of states are of both spins, and are converged to about 5%, except beside narrow peaks and in dips. Those at the Fermi level are averaged over about 0.1 eV, so beside a steep edge they take in its tail.", "The rest of the states lies in shells that aren't named, such as most elements' outer s, or in no orbital, as between the atoms. Most metals' empty p shells aren't projected on, so their neighbours' counts and shares take in part of that weight.", "These states are calculated without spin–orbit coupling, which would split Se 4p.", "The remaining notes are on the crystal's structure and ground state.", "The crystal lies 49 meV per atom above another structure of this formula, one built by analogy with a form of Hf₂Se₃, in space group Cc."], "structure": {"cell": {"a": 6.598, "b": 11.388, "c": 6.534, "beta": 109.56}, "sites": [["Zr", "4e", 0, 0.2477, 0.25], ["Zr", "4e", 0, 0.9191, 0.25], ["Se", "4c", 0.25, 0.25, 0], ["Se", "8f", 0.2363, 0.4208, 0.5029]], "relaxed_in": "r²SCAN", "starting_structure": "a calculated one from the Alexandria database"}, "values": {"filled_shells": {"Zr 4d": {"electrons_per_atom": 3.0, "centre_eV": null, "lower_mark_eV": null, "upper_mark_eV": -0.3}, "Se 4p": {"electrons_per_atom": 4.5, "centre_eV": -4.2, "lower_mark_eV": -5.8, "upper_mark_eV": -2.4}}, "states_at_the_fermi_level_per_eV_per_atom": 0.45, "mean_states_per_eV_per_atom_in_ranges_from_the_fermi_level": {"−1.5 to 0 eV": 0.27, "−0.3 to 0 eV": 0.46, "0 to 0.3 eV": 0.43, "0 to 1.5 eV": 0.7}, "shares_at_the_fermi_level_percent": {"Zr 4d": 78, "Se 4p": 18, "the rest": 4}, "states_at_the_fermi_level_per_eV_per_atom_of_its_element": {"Zr 4d": 0.87, "Se 4p": 0.13}}, "ground_state": {"method": "r²SCAN", "program": "our DFT code", "energy_above_hull_meV_per_atom": 49, "magnetic_order": "none"}, "notes_on_the_results": {"notes": ["Part of Zr 4d lies far down, among the s bands, which pull its lower mark down to −9.2 eV, and can pull its centre too, which comes out at −3.53 eV, so neither is given as a value.", "Within 1.5 eV of the Fermi level the density of states, per eV and atom and averaged over about 0.1 eV, is highest (1.09) at +1.35 eV. Within 1.5 eV of the Fermi level it is lowest (0.025) at the lower end of that range."]}, "run_times": {"this_property": ["Our DFT code, r²SCAN single point with density of states (10 atoms, 294 k-points, 1,584-point k-mesh for the density of states): 48 s on 16 vCPUs (AMD EPYC)."]}}